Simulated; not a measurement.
{"material": "PbHfO₃/LaScO₃ on BaHf₀.₇₅Ti₀.₂₅O₃(001)", "family": "junctions of perovskite oxides", "design": {"substrate": "BaHf0.75Ti0.25O3", "face": "001", "first": "PbHfO3", "second": "LaScO3"}, "junction": "PbHfO₃/LaScO₃ on BaHf₀.₇₅Ti₀.₂₅O₃(001)", "structure": "perovskite", "substrate": "BaHf₀.₇₅Ti₀.₂₅O₃", "face": "(001)", "method": {"program": "dft", "version": "0.2.0 for most permittivities and relaxations of superlattices", "settings": "PAW at 520 eV. Each layer is relaxed in r²SCAN as a strained bulk crystal. Its band edges are those of a dielectric-dependent hybrid, which is PBE0 with its share of exact exchange set once to the inverse of the layer's electronic permittivity in r²SCAN. r²SCAN adds the shifts from a finer k-mesh and from spin–orbit coupling. The potentials at the atoms of an r²SCAN superlattice line up the two layers, whose middles are held while the interfaces relax, and the barriers are the mean of its two interfaces'."}, "check_against_measurements": {"summary": "The barrier for holes was compared with five measured junctions (Schafranek et al., 2011; Treske et al., 2015; Baniecki et al., 2017; Kim et al., 2019; Hoffmann et al., 2026), which are too few for a verdict. Two of the five are photoemission values that their authors think 0.3 and 0.4 eV too small, and two more junctions were left out since laboratories disagree. Its mean error was 0.58 eV in a value, more than the measured values' mean size of 0.34 eV, and 0.43 eV in a change between two junctions, which beats predicting no change (0.73 eV) only through one of the five. Two barriers calculated as 1.1 eV were measured as 0.16 and 0.30 eV, and one calculated as −0.54 eV as 0.15 eV. HSE06, which hadn't been chosen beforehand, did better on the same five, with 0.37 eV in a value and 0.16 eV in a change. The barrier for electrons did worse than predicting no change, with a mean error of 1.2 eV on six junctions, whose values were derived from valence offsets and gaps, or from tunnelling fits that their authors call underestimates (Kim et al., 2017 and 2019; Cho et al., 2021). Alloys and the gaps are unchecked.", "properties": {"barrier for holes": {"bar": "missed, with too few cases, an error in a change of 0.43 eV, against a bar of 0.35 and 0.73 for predicting no change, and an error in a value of 0.58 eV, against a bar of 0.17", "least_change_taken_as_resolved": "0.75 eV"}}, "failed": {"barrier for electrons": "an error in a change of 0.83 eV, against a bar of 0.13 and 0.27 for predicting no change"}}, "warnings": "An alloy is one small ordered cell, the interfaces are undoped, and the atoms don't vibrate. Whether a layer could be grown, or would relax its strain, separate or take another structure, is untested. Each bulk layer keeps a centre of inversion, so a ferroelectric is calculated unpolarised. The superlattice's free planes can polarise. In five junctions with a titanate, barring their moves in the plane changed the r²SCAN line-up by up to 0.05 eV. Relaxed in the DFT code's r²SCAN, eleven alloys' lattice constants lay from 0.1% below to 0.8% above the interpolated ones, so an alloy's strains can be out by that much. Two B cations in equal amounts are in rock-salt order, whose gap may be far from a random alloy's. The layers share an AO plane at one interface and a BO₂ plane at the other, and the barriers are the mean of the two. Those planes leave no charge even where the cations' valences differ, so any electron gas is left out.", "definitions": "The barrier for electrons is the second layer's conduction edge less the first's, and that for holes is the first's valence edge less the second's. Of the four methods, the last is the result, and the only one that the check against measurements speaks of. The substrate only sets the lattice in the plane. Strain is positive under tension, against a lattice that in an alloy is interpolated linearly between calculated ones.", "barriers_from_the_first_layer_into_the_second_eV": {"r²SCAN": {"electrons": 1.035, "holes": 0.34}, "HSE06": {"electrons": 1.547, "holes": 0.59}, "dielectric-dependent hybrid": {"electrons": 1.617, "holes": 0.762}, "that hybrid with spin–orbit coupling": {"electrons": 1.981, "holes": 0.739}}, "calculated_alignment": "straddling (type I)", "layers": [{"material": "PbHfO₃", "is_an_ordered_model_of_an_alloy": false, "strains_along_the_cell_vectors_in_the_plane_percent": [0.5, 0.5], "principal_strains_in_the_plane_percent": [0.5, 0.5], "strain_along_the_growth_percent": -0.54, "mean_bonds_A": {"Hf–O": 2.092}, "mean_B_O_B_angles_degrees": {"in the plane": 160.2, "across the plane": 158.3}, "electronic_permittivity_r2scan": 5.76, "share_of_exact_exchange": 0.174, "orbitals_of_the_edges_r2scan": {"valence": {"O 2p": 0.767, "Pb 6s": 0.222, "Pb 6p": 0.006}, "conduction": {"O 2s": 0.148, "O 2p": 0.058, "Hf 5s": 0.01, "Hf 6s": 0.006, "Hf 5d": 0.058, "Pb 6p": 0.72}}, "gap_eV": {"r²SCAN": 2.945, "HSE06": 3.513, "dielectric-dependent hybrid": 3.669, "that hybrid with spin–orbit coupling": 3.322}, "structure_before_relaxing_A": {"symbols": ["O", "O", "O", "O", "O", "O", "O", "O", "O", "O", "O", "O", "Hf", "Hf", "Hf", "Hf", "Pb", "Pb", "Pb", "Pb"], "cell": [[5.843, 0.0, 0.0], [0.0, 5.843, 0.0], [0.0, 0.0, 8.197491]], "positions": [[1.314675, 1.606825, -0.204943], [4.236175, 1.314675, 0.204943], [1.606825, 4.528325, -0.204943], [4.528325, 4.236175, 0.204943], [0.292142, 0.0, 2.049373], [2.629358, 2.9215, 2.049373], [1.314675, 1.606825, 4.303689], [4.236175, 1.314675, 3.893802], [1.606825, 4.528325, 4.303689], [4.528325, 4.236175, 3.893802], [-0.292142, 0.0, 6.148118], [3.213642, 2.9215, 6.148118], [0.0, 0.0, 0.0], [2.9215, 2.9215, 0.0], [0.0, 0.0, 4.098746], [2.9215, 2.9215, 4.098746], [2.9215, 0.0, 2.049373], [0.0, 2.9215, 2.049373], [2.9215, 0.0, 6.148118], [0.0, 2.9215, 6.148118]]}, "structure_after_relaxing_A": {"symbols": ["O", "O", "O", "O", "O", "O", "O", "O", "O", "O", "O", "O", "Hf", "Hf", "Hf", "Hf", "Pb", "Pb", "Pb", "Pb"], "cell": [[5.843, 0.0, 0.0], [0.0, 5.843, 0.0], [0.0, 0.0, 8.177245]], "positions": [[1.324155, 1.595963, 7.872639], [4.245655, 1.325537, 0.304606], [1.597345, 4.517463, 7.872639], [4.518845, 4.247037, 0.304606], [0.390616, 0.02328, 2.044311], [2.530884, 2.94478, 2.044311], [1.324155, 1.595963, 4.393229], [4.245655, 1.325537, 3.784016], [1.597345, 4.517463, 4.393229], [4.518845, 4.247037, 3.784016], [5.452384, -0.02328, 6.132934], [3.312116, 2.89822, 6.132934], [0.0, -0.0, -0.0], [2.9215, 2.9215, -0.0], [0.0, -0.0, 4.088623], [2.9215, 2.9215, 4.088623], [2.982555, -0.037524, 2.044311], [-0.061055, 2.883976, 2.044311], [2.860445, 0.037524, 6.132934], [0.061055, 2.959024, 6.132934]]}}, {"material": "LaScO₃", "is_an_ordered_model_of_an_alloy": false, "strains_along_the_cell_vectors_in_the_plane_percent": [1.92, 1.92], "principal_strains_in_the_plane_percent": [1.92, 1.92], "strain_along_the_growth_percent": -1.58, "mean_bonds_A": {"Sc–O": 2.123}, "mean_B_O_B_angles_degrees": {"in the plane": 149.8, "across the plane": 145.2}, "electronic_permittivity_r2scan": 4.63, "share_of_exact_exchange": 0.216, "orbitals_of_the_edges_r2scan": {"valence": {"O 2p": 0.976, "La 5p": 0.006, "La 5d": 0.009}, "conduction": {"O 2p": 0.02, "Sc 3d": 0.629, "La 5d": 0.094, "La 4f": 0.256}}, "gap_eV": {"r²SCAN": 4.32, "HSE06": 5.65, "dielectric-dependent hybrid": 6.048, "that hybrid with spin–orbit coupling": 6.042}, "structure_before_relaxing_A": {"symbols": ["O", "O", "O", "O", "O", "O", "O", "O", "O", "O", "O", "O", "Sc", "Sc", "Sc", "Sc", "La", "La", "La", "La"], "cell": [[5.843, 0.0, 0.0], [0.0, 5.843, 0.0], [0.0, 0.0, 8.015079]], "positions": [[1.314675, 1.606825, -0.200394], [4.236175, 1.314675, 0.200394], [1.606825, 4.528325, -0.200394], [4.528325, 4.236175, 0.200394], [0.292125, 0.0, 2.00377], [2.629375, 2.9215, 2.00377], [1.314675, 1.606825, 4.207933], [4.236175, 1.314675, 3.807146], [1.606825, 4.528325, 4.207933], [4.528325, 4.236175, 3.807146], [-0.292125, 0.0, 6.011309], [3.213625, 2.9215, 6.011309], [0.0, 0.0, 0.0], [2.9215, 2.9215, 0.0], [0.0, 0.0, 4.007539], [2.9215, 2.9215, 4.007539], [2.9215, 0.0, 2.00377], [0.0, 2.9215, 2.00377], [2.9215, 0.0, 6.011309], [0.0, 2.9215, 6.011309]]}, "structure_after_relaxing_A": {"symbols": ["O", "O", "O", "O", "O", "O", "O", "O", "O", "O", "O", "O", "Sc", "Sc", "Sc", "Sc", "La", "La", "La", "La"], "cell": [[5.843, 0.0, 0.0], [0.0, 5.843, 0.0], [0.0, 0.0, 7.979007]], "positions": [[1.202618, 1.730603, 7.56406], [4.124118, 1.190897, 0.414947], [1.718882, 4.652103, 7.56406], [4.640382, 4.112397, 0.414947], [0.591734, 0.20338, 1.994752], [2.329766, 3.12488, 1.994752], [1.202618, 1.730603, 4.404451], [4.124118, 1.190897, 3.574556], [1.718882, 4.652103, 4.404451], [4.640382, 4.112397, 3.574556], [5.251266, -0.20338, 5.984255], [3.513234, 2.71812, 5.984255], [-0.0, -0.0, -0.0], [2.9215, 2.9215, -0.0], [0.0, 0.0, 3.989503], [2.9215, 2.9215, 3.989503], [2.967132, -0.247739, 1.994752], [-0.045632, 2.673761, 1.994752], [2.875868, 0.247739, 5.984255], [0.045632, 3.169239, 5.984255]]}}], "superlattice": {"thicknesses_A": {"LaScO₃": 21.9, "PbHfO₃": 26.6}, "atoms_held": [1, 3, 6, 8, 11, 14, 17, 20, 23, 26, 29, 31, 34, 36, 39, 42, 45, 48, 51, 53, 56, 59, 63, 66, 70, 73, 76, 79, 82, 85, 89, 92, 95, 98, 102, 105, 108, 111, 115, 118], "structure_before_relaxing_A": {"symbols": ["O", "O", "O", "O", "O", "O", "O", "O", "O", "O", "O", "O", "O", "O", "O", "O", "O", "O", "O", "O", "O", "O", "O", "O", "O", "O", "O", "O", "O", "O", "O", "O", "O", "Sc", "Sc", "Sc", "Sc", "Sc", "Sc", "Sc", "Sc", "Sc", "Sc", "Sc", "La", "La", "La", "La", "La", "La", "La", "La", "La", "La", "La", "O", "O", "O", "O", "O", "O", "O", "O", "O", "O", "O", "O", "O", "O", "O", "O", "O", "O", "O", "O", "O", "O", "O", "O", "O", "O", "O", "O", "O", "O", "O", "O", "O", "O", "O", "O", "O", "O", "O", "Hf", "Hf", "Hf", "Hf", "Hf", "Hf", "Hf", "Hf", "Hf", "Hf", "Hf", "Hf", "Hf", "Pb", "Pb", "Pb", "Pb", "Pb", "Pb", "Pb", "Pb", "Pb", "Pb", "Pb", "Pb", "Pb"], "cell": [[5.843, 0.0, 0.0], [0.0, 5.843, 0.0], [0.0, 0.0, 48.518316]], "positions": [[1.202618, 1.730603, 48.103369], [1.202618, 1.730603, 7.56406], [1.202618, 1.730603, 15.543067], [4.124118, 1.190897, 8.393954], [4.124118, 1.190897, 16.372961], [1.718882, 4.652103, 48.103369], [1.718882, 4.652103, 7.56406], [1.718882, 4.652103, 15.543067], [4.640382, 4.112397, 8.393954], [4.640382, 4.112397, 16.372961], [0.591734, 0.20338, 1.994752], [0.591734, 0.20338, 9.973759], [0.591734, 0.20338, 17.952766], [2.329766, 3.12488, 1.994752], [2.329766, 3.12488, 9.973759], [2.329766, 3.12488, 17.952766], [1.202618, 1.730603, 4.404451], [1.202618, 1.730603, 12.383458], [1.202618, 1.730603, 20.362465], [4.124118, 1.190897, 3.574556], [4.124118, 1.190897, 11.553563], [4.124118, 1.190897, 19.53257], [1.718882, 4.652103, 4.404451], [1.718882, 4.652103, 12.383458], [1.718882, 4.652103, 20.362465], [4.640382, 4.112397, 3.574556], [4.640382, 4.112397, 11.553563], [4.640382, 4.112397, 19.53257], [5.251266, 5.63962, 5.984255], [5.251266, 5.63962, 13.963262], [3.513234, 2.71812, 5.984255], [3.513234, 2.71812, 13.963262], [3.513234, 2.71812, 21.942269], [0.0, 0.0, 0.0], [0.0, 0.0, 7.979007], [0.0, 0.0, 15.958014], [2.9215, 2.9215, 7.979007], [2.9215, 2.9215, 15.958014], [0.0, 0.0, 3.989503], [0.0, 0.0, 11.96851], [0.0, 0.0, 19.947517], [2.9215, 2.9215, 3.989503], [2.9215, 2.9215, 11.96851], [2.9215, 2.9215, 19.947517], [2.967132, 5.595261, 1.994752], [2.967132, 5.595261, 9.973759], [2.967132, 5.595261, 17.952766], [5.797368, 2.673761, 1.994752], [5.797368, 2.673761, 9.973759], [5.797368, 2.673761, 17.952766], [2.875868, 0.247739, 5.984255], [2.875868, 0.247739, 13.963262], [0.045632, 3.169239, 5.984255], [0.045632, 3.169239, 13.963262], [0.045632, 3.169239, 21.942269], [1.324155, 1.595963, 23.681974], [1.324155, 1.595963, 31.859219], [1.324155, 1.595963, 40.036464], [4.245655, 1.325537, 24.291186], [4.245655, 1.325537, 32.468431], [4.245655, 1.325537, 40.645676], [4.245655, 1.325537, 0.304606], [1.597345, 4.517463, 23.681974], [1.597345, 4.517463, 31.859219], [1.597345, 4.517463, 40.036464], [4.518845, 4.247037, 24.291186], [4.518845, 4.247037, 32.468431], [4.518845, 4.247037, 40.645676], [4.518845, 4.247037, 0.304606], [0.390616, 0.02328, 26.030891], [0.390616, 0.02328, 34.208136], [0.390616, 0.02328, 42.385381], [2.530884, 2.94478, 26.030891], [2.530884, 2.94478, 34.208136], [2.530884, 2.94478, 42.385381], [1.324155, 1.595963, 28.379809], [1.324155, 1.595963, 36.557054], [1.324155, 1.595963, 44.734299], [4.245655, 1.325537, 27.770596], [4.245655, 1.325537, 35.947841], [4.245655, 1.325537, 44.125086], [1.597345, 4.517463, 28.379809], [1.597345, 4.517463, 36.557054], [1.597345, 4.517463, 44.734299], [4.518845, 4.247037, 27.770596], [4.518845, 4.247037, 35.947841], [4.518845, 4.247037, 44.125086], [5.452384, 5.81972, 21.942269], [5.452384, 5.81972, 30.119514], [5.452384, 5.81972, 38.296759], [5.452384, 5.81972, 46.474004], [3.312116, 2.89822, 30.119514], [3.312116, 2.89822, 38.296759], [3.312116, 2.89822, 46.474004], [0.0, 0.0, 23.98658], [0.0, 0.0, 32.163825], [0.0, 0.0, 40.34107], [2.9215, 2.9215, 23.98658], [2.9215, 2.9215, 32.163825], [2.9215, 2.9215, 40.34107], [2.9215, 2.9215, -0.0], [0.0, 0.0, 28.075203], [0.0, 0.0, 36.252448], [0.0, 0.0, 44.429693], [2.9215, 2.9215, 28.075203], [2.9215, 2.9215, 36.252448], [2.9215, 2.9215, 44.429693], [2.982555, 5.805476, 26.030891], [2.982555, 5.805476, 34.208136], [2.982555, 5.805476, 42.385381], [5.781945, 2.883976, 26.030891], [5.781945, 2.883976, 34.208136], [5.781945, 2.883976, 42.385381], [2.860445, 0.037524, 21.942269], [2.860445, 0.037524, 30.119514], [2.860445, 0.037524, 38.296759], [2.860445, 0.037524, 46.474004], [0.061055, 2.959024, 30.119514], [0.061055, 2.959024, 38.296759], [0.061055, 2.959024, 46.474004]]}, "structure_after_relaxing_A": {"symbols": ["O", "O", "O", "O", "O", "O", "O", "O", "O", "O", "O", "O", "O", "O", "O", "O", "O", "O", "O", "O", "O", "O", "O", "O", "O", "O", "O", "O", "O", "O", "O", "O", "O", "Sc", "Sc", "Sc", "Sc", "Sc", "Sc", "Sc", "Sc", "Sc", "Sc", "Sc", "La", "La", "La", "La", "La", "La", "La", "La", "La", "La", "La", "O", "O", "O", "O", "O", "O", "O", "O", "O", "O", "O", "O", "O", "O", "O", "O", "O", "O", "O", "O", "O", "O", "O", "O", "O", "O", "O", "O", "O", "O", "O", "O", "O", "O", "O", "O", "O", "O", "O", "Hf", "Hf", "Hf", "Hf", "Hf", "Hf", "Hf", "Hf", "Hf", "Hf", "Hf", "Hf", "Hf", "Pb", "Pb", "Pb", "Pb", "Pb", "Pb", "Pb", "Pb", "Pb", "Pb", "Pb", "Pb", "Pb"], "cell": [[5.843, 0.0, 0.0], [0.0, 5.843, 0.0], [0.0, 0.0, 48.518316]], "positions": [[1.2175, 1.758484, 48.33815], [1.202618, 1.730603, 7.56406], [1.197304, 1.733336, 15.538302], [4.124118, 1.190897, 8.393954], [4.113597, 1.182388, 16.365074], [1.761734, 4.674929, 48.341256], [1.718882, 4.652103, 7.56406], [1.717845, 4.65257, 15.547869], [4.640382, 4.112397, 8.393954], [4.633719, 4.116965, 16.377249], [0.552765, 0.189182, 2.019103], [0.591734, 0.20338, 9.973759], [0.584846, 0.203089, 17.947041], [2.370917, 3.100039, 2.011401], [2.329766, 3.12488, 9.973759], [2.346155, 3.112926, 17.948686], [1.198041, 1.741421, 4.398904], [1.202618, 1.730603, 12.383458], [1.100492, 1.807842, 20.278756], [4.121662, 1.19488, 3.599746], [4.124118, 1.190897, 11.553563], [4.128945, 1.219745, 19.513709], [1.731942, 4.662669, 4.394539], [1.718882, 4.652103, 12.383458], [1.653611, 4.601855, 20.274579], [4.646559, 4.106349, 3.608279], [4.640382, 4.112397, 11.553563], [4.618286, 4.128719, 19.567948], [5.252154, 5.639689, 5.993887], [5.251266, 5.63962, 13.963262], [3.512802, 2.717764, 5.994756], [3.513234, 2.71812, 13.963262], [3.440954, 2.996477, 21.984179], [0.017762, -0.06361, 0.006491], [0.0, 0.0, 7.979007], [-0.005575, 0.005358, 15.957099], [2.9215, 2.9215, 7.979007], [2.922359, 2.914214, 15.956631], [-0.009468, -0.002037, 4.001039], [0.0, 0.0, 11.96851], [-0.010577, 0.022021, 19.930959], [2.934842, 2.927796, 4.015397], [2.9215, 2.9215, 11.96851], [2.893867, 2.863327, 19.943085], [2.942886, 5.615709, 2.013072], [2.967132, 5.595261, 9.973759], [2.961198, 5.57417, 17.949825], [5.80528, 2.664753, 2.015466], [5.797368, 2.673761, 9.973759], [5.799732, 2.689312, 17.96367], [2.877762, 0.248095, 5.991664], [2.875868, 0.247739, 13.963262], [0.045283, 3.169087, 5.990104], [0.045632, 3.169239, 13.963262], [0.014432, 3.175253, 21.873815], [1.244318, 1.674004, 23.623675], [1.324155, 1.595963, 31.859219], [1.396737, 1.547822, 40.022413], [4.23207, 1.341646, 24.292664], [4.245655, 1.325537, 32.468431], [4.388429, 1.491177, 40.62862], [4.195564, 1.331182, 0.465972], [1.525575, 4.477096, 23.613542], [1.597345, 4.517463, 31.859219], [1.522912, 4.469477, 40.022537], [4.503452, 4.257223, 24.299753], [4.518845, 4.247037, 32.468431], [4.371044, 4.414461, 40.625974], [4.534735, 4.211405, 0.482309], [0.394986, -0.12698, 26.02623], [0.390616, 0.02328, 34.208136], [0.355343, 0.160478, 42.383352], [2.544022, 3.062762, 26.028381], [2.530884, 2.94478, 34.208136], [2.565649, 3.076122, 42.380196], [1.349596, 1.575501, 28.363168], [1.324155, 1.595963, 36.557054], [1.370662, 1.584701, 44.675162], [4.261712, 1.34718, 27.798512], [4.245655, 1.325537, 35.947841], [4.397434, 1.505471, 44.14083], [1.570362, 4.497091, 28.392528], [1.597345, 4.517463, 36.557054], [1.565281, 4.51277, 44.677533], [4.47825, 4.292245, 27.75463], [4.518845, 4.247037, 35.947841], [4.365175, 4.423359, 44.14634], [5.416035, 5.653121, 21.985296], [5.468675, 5.739481, 30.116079], [5.452384, 5.81972, 38.296759], [5.540329, 6.041658, 46.474402], [3.314456, 3.007139, 30.117483], [3.312116, 2.89822, 38.296759], [3.22363, 3.082027, 46.483285], [-0.014006, 0.074545, 23.985732], [0.0, 0.0, 32.163825], [-0.006099, -0.014588, 40.330795], [2.905223, 2.901425, 23.976215], [2.9215, 2.9215, 32.163825], [2.925601, 2.909739, 40.326784], [2.917551, 2.885036, -0.004445], [0.001208, 0.042903, 28.076325], [0.0, 0.0, 36.252448], [-0.004928, -0.05628, 44.432659], [2.918282, 2.893368, 28.075358], [2.9215, 2.9215, 36.252448], [2.921017, 2.878192, 44.410514], [2.994469, 5.689592, 26.055329], [2.982555, 5.805476, 34.208136], [2.975487, 5.587761, 42.389242], [5.778464, 3.087437, 26.019191], [5.781945, 2.883976, 34.208136], [5.783011, 2.648744, 42.389482], [2.862928, -0.044553, 21.865944], [2.858161, -0.068119, 30.109647], [2.860445, 0.037524, 38.296759], [2.848633, -0.248603, 46.449801], [0.055158, 3.034413, 30.12429], [0.061055, 2.959024, 38.296759], [0.05307, 2.599418, 46.450976]]}}, "run_times": ["r²SCAN relaxation of a strained layer in the DFT code, 4 runs (20 atoms): 25 to 40 s each on 16 vCPUs (AMD EPYC).", "r²SCAN bands and permittivity of a strained layer in the DFT code, 2 runs (20 atoms): 59 to 94 s each on 16 vCPUs (AMD EPYC).", "r²SCAN, HSE06, dielectric-dependent hybrid and spin–orbit levels of a strained layer in the DFT code, 2 runs (20 atoms): 348 to 414 s each on 16 vCPUs (Intel Xeon).", "r²SCAN relaxation of the superlattice (120 atoms): 497 s on 16 vCPUs (AMD EPYC)."]}